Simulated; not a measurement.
{"formula": "AuIn6Sn2", "space_group": "P-62m", "property": "optical response and colour of a metal", "method": {"name": "r²SCAN", "program": "dft", "known_error": "In our tests on 21 metals, its reflectance near 633 nm missed the measured one by 4 percentage points in the median, but by 19 to 28 in copper, TiN and AuAl₂, and in an earlier test by 38 in VN."}, "notes": ["The spectrum is that of independent particles, without local fields or spin–orbit coupling. The free electrons' damping isn't calculated, but taken as 0.1 eV. The transitions between bands are smeared by 0.1 eV, and their lifetimes, which would smooth peaks and dips, are left out.", "A reflectance is a flat surface's at normal incidence, and the colour is that of its mirror reflection in daylight. They and ε are means over polarisations. The film is free-standing and has that mean ε, and the sunlight is AM1.5G. The sphere is far smaller than the wavelength, and a value for a range is a mean over photon energy.", "The lowest plasmon is taken as the first energy at which ε₁ rises through zero with an ε₂ under 2, or under 5 if that zero is sharp. The strongest peak of energy loss can lie far higher. Over 8 eV ε₁ often grazes zero, so the plasmon can be many eV wide, and another zero could have counted. Its energy hasn't been tested against measurement.", "The remaining notes are on the crystal's structure and ground state.", "r²SCAN puts grey tin, the reference for Sn, about 0.1 eV per atom too far below white tin, the metal (against the real difference in Mehl et al., arXiv:2010.07168). So a metal's formation energy can be about 0.1 eV too high for each Sn atom, as our fit to measured intermetallics also finds, with a wide scatter. That changes its energy above the hull only where elemental Sn is a competing phase."], "structure": {"cell": {"a": 7.855, "c": 4.352}, "sites": [["Au", "1a", 0, 0, 0], ["In", "3f", 0.3847, 0, 0], ["In", "3g", 0.7541, 0, 0.5], ["Sn", "2d", "1/3", "2/3", 0.5]], "relaxed_in": "r²SCAN", "starting_structure": "a calculated one from the Alexandria database"}, "values": {"unscreened_plasma_energy_of_free_electrons_eV": 5.96, "polarisation_of_plasmon_and_onset": "none, as they are those of the mean ε", "lowest_plasmon_eV": 11.7, "interband_onset_eV": null, "reflectance_percent": {"450 nm": 82, "550 nm": 82, "633 nm": 81, "650 nm": 81}, "permittivity_at_633_nm": {"ε1": -34, "ε2": 29}, "interband_ε2": {"0.5 eV": 161, "0.75 eV": 102, "1 eV": 95, "1.25 eV": 59, "1.5 eV": 45, "2 eV": 27, "3 eV": 8.3, "5 eV": 2.1}, "plasmonic_quality_−ε1/ε2_at_633_nm": 1.2, "colour_CIELAB": {"L*": 93, "a*": -1, "b*": 0, "C*": 1}, "sunlight_absorbed_by_an_opaque_piece_percent": 18, "daylight_through_a_10_nm_film_percent": 12, "width_of_hyperbolic_range_eV": 0.0, "absorption_of_a_small_sphere_in_water_um2_per_um3": {"400 to 700 nm": 6.3, "700 to 1350 nm": 1.8}, "mean_interband_ε2_from_800_to_2500_nm": 85}, "ground_state": {"method": "r²SCAN", "program": "dft", "energy_above_hull_meV_per_atom": 69, "magnetic_order": "none"}, "notes_on_the_results": {"notes": ["The free electrons' plasma energy is 5.96 eV (5.9 across c and 6.0 along c). With the transitions between bands, the lowest plasmon lies at 11.70 eV, where the mean ε₁ rises through zero and ε₂, with the free electrons' part, is 0.40.", "The mean ε₂ of the transitions between bands is already over 1 at 0.3 eV, the lowest energy that is looked at, so no onset is given. A clear window, in which it stays under 1 just above the plasmon, is looked for only where the plasmon lies under 5 eV.", "At 633 nm, depending on the polarisation, it reflects 84% across c and 76% along c, a contrast of 7 points by the unrounded values.", "The absorption of a small sphere of it in water has no strong, clear peak between 0.5 and 5 eV, but rises to 127 μm² per μm³ by 5 eV. The sphere's plasmon needs ε₁ near −3.5 and a small ε₂."]}, "run_times": {"this_property": ["r²SCAN single point with independent-particle optics (9 atoms, 360 k-points, 129 bands, k·p interpolation between the k-points): 88 s on 4 vCPUs (AMD EPYC)."]}}